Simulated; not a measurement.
{"formula": "CaSn2S4", "space_group": "Ama2", "property": "Bader charges", "method": {"name": "r²SCAN+rVV10, with Bader's analysis of the density", "program": "our DFT code", "known_error": "In our tests on over 100 crystals, our DFT code's and VASP's mean charges of an element differed by 0.01 e in the median, and by about 0.3 e at most, in perchlorates, where our DFT code's match a calculation with all the electrons."}, "notes": ["Sites are numbered by element in the order of the structure's list, and are given only where an element's atoms differ by 0.05 e or more.", "A Bader charge is not an oxidation state: in a salt it's usually smaller, and in an alloy it also counts how the atoms share the space.", "Our own script averages the atoms' charges, and gives any maximum of the density on a bond between two like atoms of a non-metal or metalloid to those atoms.", "The values leave out spin–orbit coupling.", "The remaining notes are on the crystal's structure and ground state.", "The gap in r²SCAN+rVV10 is typically 20 to 30% too narrow, by our tests."], "values": {"mean_charges_e": {"Ca": 1.56, "Sn": 1.33, "S": -1.05}, "charges_of_unlike_sites_e": {"Sn1": 1.08, "Sn2": 1.57}, "mean_basin_volumes_Å3": {"Ca": 14.0, "Sn": 20.0, "S": 29.1}}, "structure": {"cell": {"a": 9.545, "b": 9.908, "c": 7.206}, "sites": [["Ca", "4a", 0, 0, 0], ["Sn", "4b", 0.25, 0.192, 0.4576], ["Sn", "4b", 0.25, 0.279, 0.9694], ["S", "4b", 0.25, 0.0643, 0.8044], ["S", "4b", 0.25, 0.4686, 0.7623], ["S", "8c", 0.0452, 0.2679, 0.1585]], "relaxed_in": "r²SCAN+rVV10", "starting_structure": "a calculated one from the Open Quantum Materials Database"}, "ground_state": {"method": "r²SCAN+rVV10", "program": "our DFT code", "energy_above_hull_meV_per_atom": 81, "magnetic_order": "none"}, "run_times": {"this_property": ["Our DFT code, r²SCAN+rVV10 single point with Bader charges (14 atoms, 100 k-points): 39 s on 4 vCPUs (AMD EPYC)."]}}